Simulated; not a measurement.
{"formula": "Li8OsO6", "space_group": "P-1", "property": "relaxed structure and formation energy", "method": {"name": "r²SCAN", "program": "dft", "known_error": "On oxides and halides in our tests, it missed measured formation enthalpies by 0.07 eV per atom and volumes by 1% on average. Its competing phases and elements may have used any of our builds. Put on one zero, their energies agreed within 0.13 meV per atom in nine of ten, but about one magnetic run in fifty ended in another state."}, "notes": ["A learned potential took the relaxation's first steps, and DFT finished it. No distortion of lower symmetry was looked for, except any that an order of spins or orbitals brings, so the crystal may be unstable against one.", "The values with spin–orbit coupling rest on a further run, with no atom moved and the spins started along c. All the others leave it out.", "The hull is built from a list of measured and predicted phases of these elements, in the same method. Most of those were relaxed by a learned potential and then loosely by DFT, which in a few left the potential's cell as it was.", "In our tests the cohesive energies of 22 transition metals missed by 0.4 eV per atom on average, and a compound carries its elements' errors in proportion.", "A label such as Li1 counts that element's sites, in the structure's order.", "The formation energy is relative to bcc Li, hcp Os and O₂ molecules.", "Our list of phases has no other structure of this formula, so none was compared.", "Its gap is called direct or indirect in the zone of the magnetic cell, which is twice as large as the crystal's primitive cell and folds its bands.", "With spin–orbit coupling a gap in r²SCAN is usually too narrow, so it needn't be nearer the real one than the gap without.", "The magnetic orders were compared without spin–orbit coupling, which is strong on Os, and can change which is lowest.", "r²SCAN can choose the wrong magnetic order, or give one to a crystal that really has none."], "caution": "Some of these results are doubtful; see the notes after them.", "structure": {"cell": {"a": 5.312, "b": 5.409, "c": 5.852, "alpha": 90.88, "beta": 116.39, "gamma": 119.15}, "sites": [["Li", "2i", 0.1315, 0.2351, 0.6442], ["Li", "2i", 0.2568, 0.4912, 0.3605], ["Li", "2i", 0.304, 0.6375, 0.9772], ["Li", "2i", 0.4191, 0.8994, 0.6531], ["Os", "1a", 0, 0, 0], ["O", "2i", 0.134, 0.9062, 0.7578], ["O", "2i", 0.1524, 0.7623, 0.2411], ["O", "2i", 0.477, 0.3891, 0.2376]], "relaxed_in": "r²SCAN", "before_relaxation": {"source": "a calculated one from the Open Quantum Materials Database", "space_group": "R-3", "cell": {"a": 5.399, "c": 15.058}, "sites": [["Li", "6c", 0, 0, 0.34], ["Li", "18f", 0.0148, 0.3677, 0.8818], ["Os", "3a", 0, 0, 0], ["O", "18f", 0.0092, 0.3161, 0.0799]]}}, "values": {"formation_energy_eV_per_atom": -1.834, "energy_above_hull_meV_per_atom": 46, "cohesive_energy_eV_per_atom": 4.35, "band_gap_eV": 0.67, "gap_is_direct": false, "least_direct_gap_eV": 0.73, "density_g_per_cm3": 4.52, "volume_Å3_per_atom": 8.38, "magnetic_order": "antiferromagnetic", "kind_of_order_is_decided_in_this_method": true, "net_moment_μB_per_formula_unit": 0.0, "formation_energy_with_spin_orbit_eV_per_atom": -1.837, "band_gap_with_spin_orbit_eV": 0.56, "dimensions_of_bonding": 3, "is_polar": false, "nearest_neighbours_Å": {"Li–O": 1.85, "Os–O": 2.0}, "neighbours": {"Li1, Li2 and Li4": "4 O at 1.85 to 2.06 Å [LiO₄ tetrahedron, angles 96 to 123°]", "Li3": "6 O at 2.06 to 2.45 Å and 6 Li at 2.39 to 2.56 Å [LiO₆ octahedron, uneven bonds, angles 80 to 98°]", "Os": "6 O (2 at 2.00 and 4 at 2.09 Å) [OsO₆ octahedron]", "O1": "6 Li at 1.88 to 2.45 Å and 1 Os at 2.00 Å", "O2 and O3": "6 Li at 1.85 to 2.26 Å and 1 Os at 2.09 Å"}, "shortest_distances_of_other_pairs_Å": {"Li–Li": 2.29, "Li–Os": 2.59}, "lowest_mixture_of_other_formulas": [{"formula": "Li2O", "space_group": "Fm-3m", "share_of_atoms": 0.56, "formation_energy_eV_per_atom": -1.982, "structure_is_from": "the Materials Project"}, {"formula": "Li3OsO4", "space_group": "P-1", "share_of_atoms": 0.427, "formation_energy_eV_per_atom": -1.806, "structure_is_from": "our own calculations"}, {"formula": "Os", "share_of_atoms": 0.013}], "energy_above_that_mixture_meV_per_atom": 46}, "notes_on_the_results": {"notes": ["The crystal's relaxation began in space group R-3 with 15 atoms in the primitive cell, and didn't keep that symmetry.", "Through their 4 O, Li1, Li2 and Li4 each share edges with 5 Li and 1 Os, and corners with 10 Li (Li–O–Li 98 to 163°) and 2 Os. Through its 6 O, Li3 shares edges with 9 Li and 3 Os, and corners with 12 Li (Li–O–Li 119 to 163°). Through its 6 O, Os shares edges with 12 Li, and corners with 12 Li.", "Without a U, the gap in r²SCAN of a compound with moments on an open d shell can be several times too narrow.", "By the formula's charges, its Os has four 5d electrons, and in an octahedron spin–orbit coupling usually leaves such an ion with no moment (J = 0). So the real crystal may well have no moments on Os, and no order of them. In our tests K₂OsBr₆ and Ba₂YIrO₆ kept their moments even with the coupling, though both are really non-magnetic (Warzanowski et al., doi:10.1103/PhysRevB.108.125120, 2023; and Hammerath et al., arXiv:1707.06027, 2017)."]}, "run_times": {"relaxation_and_ground_state": ["The learned potential PET-MAD, first guess at the structure, which DFT may not use (15 atoms): 12 s on 4 vCPUs (AMD EPYC).", "r²SCAN single point, 2 runs (15 atoms): 8 s (320 k-points, light settings) and 11 s (98 k-points, spin-polarised) on 4 vCPUs (Intel Xeon).", "r²SCAN single point, 13 runs (spin-polarised): from 6 s (15 atoms, 320 k-points, light settings) to 33 s (30 atoms, 160 k-points, light settings) on 16 vCPUs (Intel Xeon), summing to 3.9 min.", "r²SCAN relaxation, 3 runs (spin-polarised): from 12 s (15 atoms, 7×7×7 k-mesh, 5 steps) to 52 s (15 atoms, 168 k-points, 11 steps) on 16 vCPUs (Intel Xeon), summing to 1.9 min.", "r²SCAN single point (15 atoms, 100 k-points, spin-polarised, light settings): 12 s on 4 vCPUs (Intel Xeon).", "r²SCAN single point with band energies, 3 runs (30 atoms, spin-polarised): from 17 s (60 k-points, bands at 14 k-points) to 71 s (160 k-points, bands at 275 k-points) on 16 vCPUs (Intel Xeon), summing to 2.0 min.", "r²SCAN+SOC single point with band energies, 2 runs (30 atoms, 60 k-points): 48 s (bands at 14 k-points) and 64 s (with a search for the band edges over many further k-points) on 16 vCPUs (Intel Xeon).", "Together these used 2.6 vCPU-hours."]}}